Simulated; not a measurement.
{"formula": "PtSnS4", "space_group": "P2/m", "property": "dielectric response", "method": {"name": "r²SCAN perturbation theory for the field, and r²SCAN+rVV10 finite displacements for the vibrations, at 0 K", "program": "dft", "known_error": "In our tests against measurements, in r²SCAN, electronic permittivities over 5, in transition metals' compounds, were typically 16% too high (12 crystals), and static ones under 20 in those compounds were 13% off (10, mostly measured at room temperature)."}, "notes": ["In our tests on crystals that have gaps under 1.5 eV and no Pb or Bi, the electronic permittivity was up to 40% off.", "The indices and the reflectance, at normal incidence, hold well below the gap and above the vibrations, and the polarisability is by Clausius and Mossotti's relation. A single permittivity is a mean over directions, and the single index and the reflectance follow from the mean electronic permittivity. The principal indices are listed lowest first, and the birefringence is their spread.", "Tensors have x along a and y in the plane of a and b, and a Born tensor is that of the atom at its site's listed position, with a row for each direction of the field. An element's sites are numbered in the structure's order.", "The listed frequencies are harmonic, at Γ and transverse, with each degenerate set given once. Stability away from Γ wasn't calculated.", "The values leave out spin–orbit coupling.", "The remaining notes are on the crystal's structure and ground state.", "The gap in r²SCAN+rVV10 is typically 20 to 30% too narrow, by our tests."], "caution": "The crystal's structure or ground state is in some doubt; see the notes after the results.", "structure": {"cell": {"a": 6.223, "b": 3.61, "c": 5.586, "beta": 90.84}, "sites": [["Pt", "1a", 0, 0, 0], ["Sn", "1e", 0.5, 0.5, 0], ["S", "2m", 0.3162, 0, 0.2512], ["S", "2n", 0.1447, 0.5, 0.7693]], "relaxed_in": "r²SCAN+rVV10", "starting_structure": "a calculated one from the Open Quantum Materials Database"}, "values": {"static_permittivity": 13.3, "electronic_permittivity": 9.33, "ionic_permittivity": 4.01, "refractive_index": 3.05, "principal_refractive_indices": [2.578, 3.182, 3.349], "birefringence": 0.771, "reflectance_below_the_gap": 0.257, "electronic_polarisability_Å3_per_formula_unit": 22.0, "static_permittivity_tensor": [[15.6, 0, 0.13], [0, 17.3, 0], [0.13, 0, 7.15]], "electronic_permittivity_tensor": [[10.1, 0, 0.06], [0, 11.2, 0], [0.06, 0, 6.65]], "born_charges_e": [{"site": "Pt", "mean": 0.95, "tensor": [[0.49, 0, 0.14], [0, 2.54, 0], [0.13, 0, -0.18]]}, {"site": "Sn", "mean": 4.03, "tensor": [[5.8, 0, -0.93], [0, 4.76, 0], [-0.44, 0, 1.52]]}, {"site": "S1", "mean": -1.59, "tensor": [[-2.35, 0, 0.01], [0, -1.66, 0], [-0.04, 0, -0.76]]}, {"site": "S2", "mean": -0.9, "tensor": [[-0.79, 0, 0.38], [0, -2.0, 0], [0.19, 0, 0.08]]}], "infrared_active_frequencies_cm-1": [105, 110, 175, 261, 262, 296, 307, 329, 340], "permittivity_that_each_adds": [0.1, 1.05, 1.04, 0.67, 0.73, 0.24, 0.06, 0.06, 0.06], "other_optical_frequencies_cm-1": [222, 265, 286, 300, 324, 342], "highest_polar_longitudinal_frequency_cm-1": 346}, "ground_state": {"method": "r²SCAN+rVV10", "program": "dft", "energy_above_hull_meV_per_atom": 7, "magnetic_order": "none"}, "notes_on_the_results": {"notes": ["Light that passes straight through the layers has indices of 3.182 and 3.349, which differ by 0.168.", "For a field straight across the layers the static permittivity is 7.15. Of the 4.01 that the ions add to the mean permittivity, 1.05 comes from the vibration at 110 cm⁻¹ (kinetic energy 60% Sn, 29% Pt and 12% S), 1.04 from that at 175 cm⁻¹ (60% Sn, 24% Pt and 17% S) and 0.73 from that at 262 cm⁻¹ (79% S and 13% Sn). The polar vibrations' mean frequency, weighted by what each adds and taken over inverse squares, is 164 cm⁻¹.", "The lowest optical vibration's kinetic energy is 52% Sn, 32% Pt and 16% S, and the highest one's 100% S.", "The structure's symmetry forbids piezoelectricity.", "The remaining notes are on the crystal's structure and ground state.", "The crystal's relaxation moved far from the starting structure."]}, "run_times": {"this_property": ["r²SCAN+rVV10 finite-difference Γ-point phonons with their ground state (6 atoms, 120 k-points): 28 s on 16 vCPUs (AMD EPYC).", "r²SCAN DFPT permittivity and Born charges with their ground state (6 atoms, 120 k-points, 550-point k-mesh for the density and further k-points of its own for the field's response): 44 s on 16 vCPUs (AMD EPYC).", "Together these used 19 vCPU-minutes."]}}